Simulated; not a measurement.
{"formula": "GaAs", "space_group": "F-43m", "property": "the electronic permittivity and Born charges in a chosen functional, on the same structure", "method": {"name": "the electrons' response, starting from the crystal as relaxed in r²SCAN", "program": "our DFT code", "settings": {"functional": "hse06"}, "run_in": "HSE06", "as_run": ["Our DFT code calculated the response to a field by perturbation theory in HSE06, on the structure from r²SCAN."], "by_quantity": ["birefringence: HSE06, on the structure from r²SCAN, of the electrons alone, at long wavelengths; in size", "electronic permittivity: HSE06, on the structure from r²SCAN", "refractive index: HSE06, on the structure from r²SCAN, of the electrons alone, at long wavelengths"], "in_general": "Perturbation theory in the chosen functional, with no U, gives the electrons' response to a uniform field, with local fields and exchange and correlation. The structure and magnetic order stay the ground state's, so a difference between functionals is the electrons' alone. Against about 20 crystals' measurements, the mean permittivity in PBEsol was typically 10% high, in r²SCAN 4% high and in HSE06 2% off, more at narrow gaps. Our DFT code, or in a repeat VASP, gives the permittivity and the Born charges, and our own scripts impose the crystal's symmetry and the charges' sum rule, and take square roots for the indices."}, "notes": ["Our DFT code calculated the response to a field by perturbation theory in HSE06, on the structure from r²SCAN."], "values": {"electronic_permittivity_in_HSE06": 10.84, "refractive_index_in_HSE06": 3.292, "birefringence_in_HSE06": 0}, "structure": {"cell": {"a": 5.666}, "sites": [["Ga", "4a", 0, 0, 0], ["As", "4c", 0.25, 0.25, 0.25]], "relaxed_in": "r²SCAN", "starting_structure": "a measured one from the Crystallography Open Database"}, "notes_on_the_results": {"notes": ["Electronic permittivity ε∞, with the ions held: 10.84. Well below the gap and above the vibrations, the mean gives a refractive index of 3.292.", "Born charges in e, as means over directions: Ga +2.16, As −2.16."]}, "run_times": {"this_calculation": ["Our DFT code, HSE06 single point (2 atoms, 6×6×6 k-mesh): 6 s on 16 vCPUs (Intel Xeon).", "Our DFT code, HSE06 DFPT permittivity and Born charges with their ground state (2 atoms, 6×6×6 k-mesh, 8×8×8 non-uniform k-mesh for the field's response in a reduced basis, 3×3×3 k-mesh for the exact exchange in that response): 37 s on 16 vCPUs (Intel Xeon).", "Together these used 11 vCPU-minutes."]}}